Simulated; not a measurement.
{"formula": "Hf2Co3Sn2", "space_group": "R3m", "property": "Bader charges", "method": {"name": "r²SCAN, with Bader's analysis of the density", "program": "our DFT code", "known_error": "In our tests on over 100 crystals, our DFT code's and VASP's mean charges of an element differed by 0.01 e in the median, and by about 0.3 e at most, in perchlorates, where our DFT code's match a calculation with all the electrons."}, "notes": ["Sites are numbered by element in the order of the structure's list, and are given only where an element's atoms differ by 0.05 e or more.", "A Bader charge is not an oxidation state: in a salt it's usually smaller, and in an alloy it also counts how the atoms share the space.", "Our own script averages the atoms' charges, and gives any maximum of the density on a bond between two like atoms of a non-metal or metalloid to those atoms.", "Electrons between the atoms, as in an electride, count as an atom's unless the density has a maximum there.", "The values leave out spin–orbit coupling.", "The remaining notes are on the crystal's structure and ground state.", "r²SCAN puts the magnetic metals Cr, Fe and Co too low in energy beside many of their compounds, so one that has been made can seem unstable, most of all where that element is among its competing phases.", "r²SCAN can give a metal moments that are too large, or that the real one lacks, and can choose the wrong order."], "caution": "The crystal's structure or ground state is in some doubt; see the notes after the results.", "structure": {"cell": {"a": 4.348, "c": 21.194}, "sites": [["Hf", "3a", 0, 0, 0], ["Hf", "3a", 0, 0, 0.4928], ["Co", "3a", 0, 0, 0.124], ["Co", "3a", 0, 0, 0.6194], ["Co", "3a", 0, 0, 0.8723], ["Sn", "3a", 0, 0, 0.25], ["Sn", "3a", 0, 0, 0.7444]], "relaxed_in": "r²SCAN", "starting_structure": "a calculated one from the Open Quantum Materials Database"}, "values": {"mean_charges_e": {"Hf": 1.49, "Co": -0.83, "Sn": -0.25}, "charges_of_unlike_sites_e": {"Hf1": 1.53, "Hf2": 1.46, "Co1": -1.05, "Co2": -0.99, "Co3": -0.46, "Sn1": -0.14, "Sn2": -0.35}, "mean_basin_volumes_Å3": {"Hf": 14.2, "Co": 15.1, "Sn": 21.0}}, "ground_state": {"method": "r²SCAN", "program": "our DFT code", "energy_above_hull_meV_per_atom": 12, "magnetic_order": "antiferromagnetic"}, "notes_on_the_results": {"notes": ["The remaining notes are on the crystal's structure and ground state.", "In its magnetic order, a distortion strains the crystal by up to 0.4% and shifts atoms by up to 0.02 Å, which is averaged out in the structure that is given."]}, "run_times": {"this_property": ["Our DFT code, r²SCAN single point with Bader charges (14 atoms, 432 k-points, spin-polarised): 2.6 min on 16 vCPUs (AMD EPYC)."]}}